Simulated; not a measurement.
{"formula": "Ba3Fe2SnO9", "space_group": "P-3m1", "property": "orbital make-up of the electronic states", "method": {"name": "r²SCAN+U (U = 2.5 eV on Fe), with Löwdin's projections of the states", "program": "our DFT code", "known_error": "In our tests on eleven compounds of Cr to Ni, VASP's U, which acts on other orbitals than our DFT code's, gave the d states 1 to 9 points more of the valence edge, in one made the lowest empty state another band's, and moved the d states' centre up by up to 0.4 eV and the anion's p down by up to 0.6 in the five where those were compared, while another choice of orbitals often changes a share by 10 to 60% of itself."}, "notes": ["Our DFT code projects the states on free atoms' orbitals, made orthogonal by Löwdin's method, and our own script averages over energy, so counts and shares are approximate.", "A shell's centre is the mean energy of the middle 80% of its filled states, over all its element's atoms, and its marks are the means around their 10% and 90% points. Its count includes its share of the bonds, so a formally empty shell has one too.", "What a shell has below the lowest energy that is counted, as in the 2s bands of N, O and F, is left out, so its count can be short.", "Energies are from the Fermi level, and states are counted down to −12 eV, or −17 for Ba 5p and Sn 5s. A shell may have gaps between its marks, so its centre is a mean and needn't be a level. Weight in a distant band can pull a mark far out, and the centre too.", "The U lowers the filled states of the shell that it acts on and raises the empty ones, so these figures depend on its size.", "Densities of states are of both spins, and are converged to about 5%, except beside narrow peaks and in dips. Those at the Fermi level are averaged over about 0.1 eV, so beside a steep edge they take in its tail.", "The rest of the states lies in shells that aren't named, such as most elements' outer s, or in no orbital, as between the atoms. Most metals' empty p shells aren't projected on, so their neighbours' counts and shares take in part of that weight.", "The empty d shell of Ba is projected on for the shares, and not for the counts.", "The d shell of Ba is wide enough to take in part of the neighbours' states, so its weight at the Fermi level can be too high.", "These states are calculated without spin–orbit coupling, which would split Ba 5p and Sn 5p.", "The remaining notes are on the crystal's structure and ground state.", "r²SCAN+U can choose the wrong magnetic order, or give one to a crystal that really has none."], "caution": "The crystal's structure or ground state is in some doubt; see the notes after the results.", "structure": {"cell": {"a": 5.692, "c": 6.957}, "sites": [["Ba", "1a", 0, 0, 0], ["Ba", "2d", "1/3", "2/3", 0.3288], ["Fe", "2d", "1/3", "2/3", 0.8351], ["Sn", "1b", 0, 0, 0.5], ["O", "3e", 0.5, 0, 0], ["O", "6i", 0.1706, 0.8294, 0.6725]], "relaxed_in": "r²SCAN+U (U = 2.5 eV on Fe)", "starting_structure": "a calculated one from the Alexandria database"}, "values": {"filled_shells": {"Ba 5p": {"electrons_per_atom": 5.9, "centre_eV": -9.98, "lower_mark_eV": -10.3, "upper_mark_eV": -8.2}, "Fe 3d": {"electrons_per_atom": 5.6, "centre_eV": -5.69, "lower_mark_eV": -6.8, "upper_mark_eV": -2.0}, "Sn 5s": {"electrons_per_atom": 0.6, "centre_eV": -6.81, "lower_mark_eV": -7.6, "upper_mark_eV": -3.8}, "Sn 5p": {"electrons_per_atom": 0.9, "centre_eV": -4.06, "lower_mark_eV": -7.4, "upper_mark_eV": -1.3}, "O 2p": {"electrons_per_atom": 5.2, "centre_eV": -1.92, "lower_mark_eV": -5.2, "upper_mark_eV": -0.5}}, "states_at_the_fermi_level_per_eV_per_atom": 0.18, "mean_states_per_eV_per_atom_in_ranges_from_the_fermi_level": {"−1.5 to 0 eV": 1.05, "−0.3 to 0 eV": 0.56, "0 to 0.3 eV": 0.085, "0 to 1.5 eV": 0.09}, "shares_at_the_fermi_level_percent": {"O 2p": 90, "Fe 3d": 6, "Ba 5d": 1, "the rest": 3}, "states_at_the_fermi_level_per_eV_per_atom_of_its_element": {"Ba 5d": 0.008, "Fe 3d": 0.081, "Sn 5s": 0.003, "Sn 5p": 0.009, "O 2p": 0.27}}, "ground_state": {"method": "r²SCAN+U", "program": "our DFT code", "energy_above_hull_meV_per_atom": 51, "magnetic_order": "ferromagnetic"}, "notes_on_the_results": {"notes": ["Within 1.5 eV of the Fermi level the density of states, per eV and atom and averaged over about 0.1 eV, is highest (1.33) at −1.10 eV. It stays above half of that from −1.78 to −0.23 eV, which reaches beyond those 1.5 eV. Within 1.5 eV of the Fermi level it is lowest (0.005) at the upper end of that range.", "The remaining notes are on the crystal's structure and ground state.", "The electrons with a U may settle in several states, and this is the lowest that a search found in this cell.", "The ground state's Fermi level lies about 1.4 eV below a gap of about 0.4 eV, with 2 holes between them for every 15 atoms.", "The crystal comes out as a metal with its U, which suits insulators: a U favours moments, and an order of charges or orbitals that would open a gap can be missed."]}, "run_times": {"this_property": ["Our DFT code, r²SCAN+U single point with density of states, 2 runs (15 atoms, 245 k-points, 1,690-point k-mesh for the density of states, spin-polarised): 50 to 72 s each on 16 vCPUs (AMD EPYC).", "Of these, the runs added for the analysis of the shells (methods run: r²SCAN+U) used 19 vCPU-minutes.", "Of these, the runs added for the analysis of the Fermi level (methods run: r²SCAN+U) used 13 vCPU-minutes.", "A calculation may also rest on runs that weren't added for it."]}}